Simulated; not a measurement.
{"formula": "Zn2In2O5", "space_group": "P6_3/mmc", "property": "orbital make-up of the electronic states", "method": {"name": "r²SCAN, with Löwdin's projections of the states", "program": "our DFT code", "known_error": "In our tests on 61 crystals, our DFT code and VASP agreed within 0.05 eV on a centre and 1 point on a share nine times in ten, but another choice of orbitals often changes a share by 10 to 60% of itself, and typically moves a centre by 0.1 eV, or by 0.3 for an early metal's d and 0.7 for a metal's p."}, "notes": ["Our DFT code projects the states on free atoms' orbitals, made orthogonal by Löwdin's method, and our own script averages over energy, so counts and shares are approximate.", "A shell's centre is the mean energy of the middle 80% of its filled states, over all its element's atoms, and its marks are the means around their 10% and 90% points. Its count includes its share of the bonds, so a formally empty shell has one too.", "What a shell has below the lowest energy that is counted, as in the 2s bands of N, O and F, is left out, so its count can be short.", "In our tests against measurement (in arXiv:1505.05245 and arXiv:2007.11150), r²SCAN put the d states of Zn and Cd 1.6 to 3.2 eV too high.", "Energies are from the valence-band top, and states are counted down to −12 eV, or −17 for Zn 3d and In 5s. A shell may have gaps between its marks, so its centre is a mean and needn't be a level. Weight in a distant band can pull a mark far out, and the centre too.", "The shares of the highest filled and the lowest empty state are means over any states that are degenerate with them. Those within 0.3 eV can differ, since a flatter band nearby can outweigh that state.", "These states are calculated without spin–orbit coupling, which would split In 5p.", "The remaining notes are on the crystal's structure and ground state.", "The gap of an oxide of Zn, Cd, In or tetravalent Sn in r²SCAN is often half the real one."], "caution": "Some of these results are doubtful; see the notes after them.", "values": {"filled_shells": {"Zn 3d": {"electrons_per_atom": 9.9, "centre_eV": -4.13, "lower_mark_eV": -4.9, "upper_mark_eV": -2.0}, "In 5s": {"electrons_per_atom": 0.5, "centre_eV": -4.84, "lower_mark_eV": -6.3, "upper_mark_eV": -2.7}, "In 5p": {"electrons_per_atom": 0.7, "centre_eV": -3.22, "lower_mark_eV": -5.2, "upper_mark_eV": -1.3}, "O 2p": {"electrons_per_atom": 5.1, "centre_eV": -2.29, "lower_mark_eV": -4.9, "upper_mark_eV": -0.3}}, "shares_within_0.3_eV_of_the_valence_band_top_percent": {"O 2p": 84, "Zn 3d": 12, "the rest": 3}, "shares_within_0.3_eV_of_the_conduction_band_bottom_percent": {"In 5s": 34, "O 2p": 10, "In 5p": 2, "Zn 3d": 1, "the rest": 54}, "shares_of_the_highest_filled_state_percent": {"O 2p": 79, "Zn 3d": 19, "the rest": 2}, "shares_of_the_lowest_empty_state_percent": {"In 5s": 38, "O 2p": 2, "the rest": 60}}, "structure": {"cell": {"a": 3.43, "c": 22.791}, "sites": [["Zn", "4f", "1/3", "2/3", 0.6307], ["In", "2a", 0, 0, 0], ["In", "2c", "1/3", "2/3", 0.25], ["O", "2d", "1/3", "2/3", 0.75], ["O", "4f", "1/3", "2/3", 0.1544], ["O", "4f", "1/3", "2/3", 0.5449]], "relaxed_in": "r²SCAN", "starting_structure": "a calculated one from the Materials Project"}, "ground_state": {"method": "r²SCAN", "program": "our DFT code", "energy_above_hull_meV_per_atom": 97, "magnetic_order": "none"}, "notes_on_the_results": {"notes": ["The rest of the states lies in shells that aren't named, such as most elements' outer s, or in no orbital, as between the atoms. At the conduction-band bottom it is so large that the named shells are a poor description. Most metals' empty p shells aren't projected on, so their neighbours' counts and shares take in part of that weight.", "The remaining notes are on the crystal's structure and ground state.", "The crystal's relaxation began in space group P6_3mc with 18 atoms in the primitive cell, and ended within 0.03 Å of the higher symmetry of space group P6_3/mmc."]}, "run_times": {"this_property": ["Our DFT code, r²SCAN single point with density of states (18 atoms, 243 k-points, 1,083-point k-mesh for the density of states): 15 s on 16 vCPUs (AMD EPYC)."]}}